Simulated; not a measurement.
{"formula": "CsYCdSe3", "space_group": "Cmcm", "property": "relaxed structure and ground state", "method": {"name": "PBEsol", "program": "dft", "in_general": "The crystal is relaxed with density functional theory in a plane-wave PAW code, using PBEsol, a GGA functional, with spin. DFT starts from a learned potential's guess (PET-MAD or PET-OMat) where that lies near the starting structure, and from the starting structure too where the guess goes far. A few collinear magnetic orders are tried wherever a moment survives, and the relaxation keeps the starting symmetry unless such an order lowers it. All this is at 0 K, for perfectly ordered crystals, without zero-point energy, spin–orbit coupling, a Hubbard U or long-range dispersion forces."}, "structure": {"cell": {"a": 4.219, "b": 15.847, "c": 10.973}, "sites": [["Cs", "4c", 0, 0.255, 0.25], ["Y", "4a", 0, 0, 0], ["Cd", "4c", 0, 0.5394, 0.25], ["Se", "4c", 0, 0.9376, 0.25], ["Se", "8f", 0, 0.3802, 0.5451]], "relaxed_in": "PBEsol", "starting_structure": "a measured one from the Crystallography Open Database", "before_relaxation": {"space_group": "Cmcm", "cell": {"a": 4.239, "b": 15.819, "c": 11.064}, "sites": [["Cs", "4c", 0, 0.2576, 0.25], ["Y", "4a", 0, 0, 0], ["Cd", "4c", 0, 0.5423, 0.25], ["Se", "4c", 0, 0.9408, 0.25], ["Se", "8f", 0, 0.3796, 0.5451]]}}, "values": {"volume_Å3_per_atom": 30.57, "density_g_per_cm3": 5.17, "formation_energy_eV_per_atom": -1.376, "band_gap_eV": 2.09, "least_direct_gap_eV": 2.09, "magnetic_order": "none"}, "measured": ["Measured at 153 K: a = 4.239 Å, b = 15.819 Å and c = 11.064 Å (Mitchell et al., Inorganic Chemistry, 2003; COD 4313788). The relaxed volume is 1.1% smaller. In the measured cell, the relaxed fractional coordinates put every atom within 0.06 Å of its measured place."], "notes_on_the_results": {"notes": ["Relaxed CsYCdSe₃: space group Cmcm, 12 atoms in the primitive cell, 30.57 Å³ per atom, 5.17 g/cm³", "Neighbours: Cs has 8 Se (2 at 3.58, 4 at 3.75 and 2 at 3.80 Å). Y has 6 Se (4 at 2.88 and 2 at 2.92 Å) [YSe₆ octahedron, angles 86 to 94°]. Cd has 4 Se (2 at 2.58 and 2 at 2.66 Å) [CdSe₄ tetrahedron, angles 105 to 121°]. Se1 has 2 Cd at 2.66 Å, 2 Y at 2.92 Å and 2 Cs at 3.58 Å. Se2 has 1 Cd at 2.58 Å, 2 Y at 2.88 Å and 3 Cs (2 at 3.75 and 1 at 3.80 Å). The shortest Y–Cd distance is 3.52 Å.", "Formation energy: −1.376 eV per atom, from bcc Cs (space group Im-3m), hcp Y (space group P6_3/mmc), hcp Cd (space group P6_3/mmc) and trigonal Se (space group P3_121).", "Magnetism: no moments survive from a start with parallel spins.", "Band gap (PBEsol): 2.09 eV, direct, at Γ."]}, "run_times": {"this_calculation": ["PBEsol single point, 2 runs (12 atoms): 12 s (24 k-points, spin-polarised) and 13 s (120 k-points) on 4 vCPUs (AMD EPYC).", "PBEsol relaxation (12 atoms, 24 k-points, 7 steps): 14 s on 4 vCPUs (AMD EPYC).", "PBEsol single point with band energies, 2 runs (12 atoms, 48 k-points): 13 s (bands at 4 k-points) and 25 s (bands at 49 k-points) on 4 vCPUs (AMD EPYC).", "Together these used 5.1 vCPU-minutes."]}}